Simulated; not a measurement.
{"formula": "HfZrFeNi", "space_group": "F-43m", "property": "relaxed structure and formation energy", "method": {"name": "r²SCAN", "program": "dft", "known_error": "On magnetic metals in our tests, it missed measured formation enthalpies by 0.08 eV per atom and volumes by 2% on average. Its competing phases and elements may have used any of our builds. Put on one zero, their energies agreed within 0.13 meV per atom in nine of ten, but about one magnetic run in fifty ended in another state."}, "notes": ["A learned potential took the relaxation's first steps, and DFT finished it. No distortion of lower symmetry was looked for, except any that an order of spins or orbitals brings, so the crystal may be unstable against one.", "The values with spin–orbit coupling rest on a further run, with no atom moved and the spins started along c. All the others leave it out.", "The hull is built from a list of measured and predicted phases of these elements, in the same method. Most of those were relaxed by a learned potential and then loosely by DFT, which in a few left the potential's cell as it was.", "In our tests the cohesive energies of 22 transition metals missed by 0.4 eV per atom on average, and a compound carries its elements' errors in proportion.", "The states at the Fermi level are averaged over about 0.1 eV.", "Our list of phases has no other structure of this formula, so none was compared.", "r²SCAN puts the magnetic metals Cr, Fe and Co too low in energy beside many of their compounds, so one that has been made can seem unstable, most of all where that element is among its competing phases. In our tests, the formation energies of CoSb, Co₂P, Zr₂Co, HfCo₂, FeGe, FeSi and Cr₃Si lay about 0.1 to 0.2 eV per atom above measured ones, but those of Pt's alloys with Cr or Fe (CrPt₃, FePt, FePt₃ and Fe₃Pt) lay about as far below.", "r²SCAN can give a metal moments that are too large, or that the real one lacks, and can choose the wrong order."], "values": {"formation_energy_eV_per_atom": -0.206, "energy_above_hull_meV_per_atom": 129, "cohesive_energy_eV_per_atom": 5.55, "band_gap_eV": 0.0, "states_at_fermi_level_per_eV_per_atom": 0.95, "unenhanced_sommerfeld_coefficient_mJ_per_K2_per_mol_of_atoms": 2.25, "density_g_per_cm3": 9.88, "volume_Å3_per_atom": 16.15, "magnetic_order": "ferromagnetic", "kind_of_order_is_decided_in_this_method": true, "net_moment_μB_per_formula_unit": 1.41, "formation_energy_with_spin_orbit_eV_per_atom": -0.212, "band_gap_with_spin_orbit_eV": 0.0, "states_at_fermi_level_with_spin_orbit_per_eV_per_atom": 0.96, "dimensions_of_bonding": 3, "is_polar": false, "nearest_neighbours_Å": {"Hf–Fe": 2.76, "Zr–Fe": 2.76, "Zr–Ni": 2.76}, "neighbours": {"Hf": "4 Fe at 2.76 Å, 4 Ni at 2.76 Å and 6 Zr at 3.18 Å", "Zr": "4 Fe at 2.76 Å, 4 Ni at 2.76 Å and 6 Hf at 3.18 Å", "Fe": "4 Zr at 2.76 Å, 4 Hf at 2.76 Å and 6 Ni at 3.18 Å", "Ni": "4 Zr at 2.76 Å, 4 Hf at 2.76 Å and 6 Fe at 3.18 Å"}, "lowest_mixture_of_other_formulas": [{"formula": "HfFe2", "space_group": "Fd-3m", "share_of_atoms": 0.375, "formation_energy_eV_per_atom": -0.256, "structure_is_from": "the Materials Project"}, {"formula": "Zr2Ni", "space_group": "I4/mcm", "share_of_atoms": 0.375, "formation_energy_eV_per_atom": -0.305, "structure_is_from": "the Materials Project"}, {"formula": "HfNi", "space_group": "Cmcm", "share_of_atoms": 0.25, "formation_energy_eV_per_atom": -0.5, "structure_is_from": "the Materials Project"}], "energy_above_that_mixture_meV_per_atom": 129}, "structure": {"cell": {"a": 6.369}, "sites": [["Hf", "4a", 0, 0, 0], ["Zr", "4b", 0.5, 0.5, 0.5], ["Fe", "4c", 0.25, 0.25, 0.25], ["Ni", "4d", 0.75, 0.75, 0.75]], "relaxed_in": "r²SCAN", "before_relaxation": {"source": "a calculated one from the Alexandria database", "space_group": "F-43m", "cell": {"a": 6.355}, "sites": [["Hf", "4a", 0, 0, 0], ["Zr", "4b", 0.5, 0.5, 0.5], ["Fe", "4c", 0.25, 0.25, 0.25], ["Ni", "4d", 0.75, 0.75, 0.75]]}}, "notes_on_the_results": {"notes": ["The formation energy is relative to hcp Hf, ω-Zr (lower in r²SCAN than its usual form), ferromagnetic bcc Fe and ferromagnetic fcc Ni."]}, "run_times": {"relaxation_and_ground_state": ["The learned potential PET-OMat, first guess at the structure, which DFT may not use (4 atoms): 7 s on 4 vCPUs (Intel Xeon).", "r²SCAN single point, 13 runs: from 7 s (4 atoms, 5×5×5 k-mesh, spin-polarised) to 94 s (8 atoms, 720 k-points, spin-polarised) on 4 vCPUs (Intel Xeon), summing to 7.2 min.", "r²SCAN single point (16 atoms, 864 k-points, spin-polarised): 97 s on 16 vCPUs (Intel Xeon).", "r²SCAN relaxation (4 atoms, 9×9×9 k-mesh, spin-polarised, 5 steps): 21 s on 4 vCPUs (Intel Xeon).", "r²SCAN relaxation, 5 runs (spin-polarised): from 14 s (4 atoms, 15×15×15 k-mesh, 4 steps) to 55 s (8 atoms, 720 k-points, 4 steps) on 16 vCPUs, summing to 2.4 min.", "r²SCAN single point with band energies (4 atoms, 3,456 k-points, bands at 132 k-points, spin-polarised): 47 s on 4 vCPUs (Intel Xeon).", "r²SCAN single point with density of states (4 atoms, 13×13×13 k-mesh, spin-polarised): 49 s on 4 vCPUs (Intel Xeon).", "r²SCAN+SOC single point with density of states (4 atoms, 13×13×13 k-mesh): 59 s on 16 vCPUs (Intel Xeon).", "Together these used 2.0 vCPU-hours."]}}